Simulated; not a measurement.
{"formula": "YPt4Au", "space_group": "F-43m", "property": "electron–phonon coupling and superconductivity", "method": {"name": "Harmonic phonons and their coupling to the electrons by linear response in r²SCAN, without spin–orbit coupling, and then the isotropic Eliashberg equations, with an assumed μ* of 0.13, the conventional value (arXiv:cond-mat/9604124), which we take at the phonons' root mean square energy", "program": "dft", "known_error": "In our tests on 39 superconductors it gave 0.3 to 5.5 times the measured transition temperature, and typically 1.3 times, on 20 its λ was typically 1.5 times the value inferred from experiment, and a few metals that hardly superconduct, or don't, got transitions of up to 12 K."}, "notes": ["The mesh of phonons stands for a supercell 13 Å wide. The electrons' smearing of 0.4 eV, with which the phonons were calculated, can hide a weak charge-density wave. For the sums over the Fermi surface, the phonons and their coupling were interpolated onto a much denser mesh.", "Spin–orbit coupling is left out, which may matter with Pt and Au.", "Our own script gets the gap at 0 K, which is Δ and not 2Δ, from the isotropic transition by Mitrović's fit, the coherence length from that gap, and the penetration depth from λ and the plasma energy, as means over directions for a crystal without defects."], "caution": "Some of these results are doubtful; see the notes after them.", "structure": {"cell": {"a": 7.518}, "sites": [["Y", "4a", 0, 0, 0], ["Pt", "16e", 0.6245, 0.6245, 0.6245], ["Au", "4c", 0.25, 0.25, 0.25]], "relaxed_in": "r²SCAN", "starting_structure": "a calculated one from the Alexandria database"}, "values": {"electron_phonon_coupling_lambda": 0.56, "lambda_by_the_element_that_moves": {"Y": 0.04, "Pt": 0.44, "Au": 0.08}, "three_lowest_branches_share_of_lambda_percent": 52, "most_strongly_coupled_share_of_the_zone_that_gives_half_of_lambda_percent": 42, "superconducting_temperature_K": 0.8, "superconducting_temperature_at_other_mu_star_K": {"0.10": 1.2, "0.16": 0.48}, "superconducting_temperature_anisotropic_K": 0.84, "superconducting_temperature_by_mcmillans_formula_K": 0.94, "superconducting_temperature_by_allen_and_dynes_formula_K": 0.96, "superconducting_gap_meV": 0.12, "london_penetration_depth_nm": 47, "coherence_length_nm": 720, "sommerfeld_coefficient_with_phonon_enhancement_mJ_per_K2_per_mol_of_formula_units": 9.5, "states_of_both_spins_at_fermi_level_per_eV_per_atom": 0.43, "plasma_energy_eV": 5.3, "root_mean_square_fermi_speed_1e6_m_per_s": 0.66, "coupling_weighted_logarithmic_mean_phonon_energy_meV": 6.4, "coupling_weighted_root_mean_square_phonon_energy_meV": 9.3, "lambda_times_mean_square_phonon_energy_meV2": 49, "phonon_energy_below_which_half_of_lambda_lies_meV": 5.9, "highest_phonon_energy_meV": 31}, "ground_state": {"method": "r²SCAN", "program": "dft", "energy_above_hull_meV_per_atom": 0, "magnetic_order": "none"}, "notes_on_the_results": {"notes": ["The density of states is averaged over much less than 0.1 eV, and a mean over that range differs from it.", "The anisotropic transition temperature is from equations that let the gap vary over the Fermi surface, and follow the density of states away from the Fermi level. At a quarter of that temperature, the middle 90% of the states at the Fermi level have gaps of 0.104 to 0.147 meV, a spread of 35% of their mean. With a transition under 1 K, that spread is unsure, and isn't among the values.", "With an eighth of the points on the mesh for the Fermi surface, λ comes out within 1%, and the transition within 0.1 K. The full mesh's density of states is within 3% of the converged one. The phonons' own mesh wasn't refined. At q = (0.5, 0.5, 0.5) in the reciprocal axes of the cell that is given, where a distortion would double the primitive cell, the phonons are merely interpolated, so an instability there could be missed.", "The remaining notes are on the crystal's structure and ground state.", "Spin–orbit coupling takes the ground state's density of states at the Fermi level from 0.47 to 0.57 per eV per atom."]}, "run_times": {"this_property": ["r²SCAN single point, 2 runs (6 atoms): 5 s (5×5×5 k-mesh) and 10 s (1,024 k-points) on 4 vCPUs (Intel Xeon).", "r²SCAN relaxation (6 atoms, 7×7×7 k-mesh, 2 steps): 5 s on 4 vCPUs (Intel Xeon Platinum 8488C).", "r²SCAN DFPT electron–phonon coupling with its ground state, Boltzmann resistivity and Eliashberg equations (6 atoms, 432 k-points, 16-point q-mesh, 8,192-point fine k- and q-mesh): 21 min on 16 vCPUs (Intel Xeon).", "Together these used 5.7 vCPU-hours."]}}